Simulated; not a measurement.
{"formula": "ZrIr3", "space_group": "Pm-3m", "property": "electric field gradients and quadrupole couplings", "method": {"name": "r²SCAN", "program": "dft", "known_error": "These runs use's own PAW data, which differ from the ground state's."}, "notes": ["The gradients are for atoms at rest. Vzz is the tensor's principal value of largest size. A coupling is the size of eQVzz/h, for the isotope's tabulated quadrupole moment Q (Stone, IAEA, INDC(NDS)-0833, 2021).", "Spin–orbit coupling is left out, which can move the gradients at and beside Ir. In our tests it moved some heavy elements' by next to nothing, and Bi's in Bi₂Se₃ by over half."], "values": {"sites": {"Zr": {"Vzz_1e21_V_per_m2": 0.0}, "Ir": {"Vzz_1e21_V_per_m2": -4.71, "asymmetry": 0.0, "Vzz_axis": "along ⟨100⟩", "isotope": "191Ir", "quadrupole_coupling_size_MHz": 92.8, "highest_NQR_line_MHz": 46.4}}}, "structure": {"cell": {"a": 3.955}, "sites": [["Zr", "1a", 0, 0, 0], ["Ir", "3c", 0, 0.5, 0.5]], "relaxed_in": "r²SCAN", "starting_structure": "a measured one from the Crystallography Open Database"}, "ground_state": {"method": "r²SCAN", "program": "dft", "energy_above_hull_meV_per_atom": 0, "magnetic_order": "none"}, "notes_on_the_results": {"notes": ["Among the atoms of Ir, Vzz lies along 3 different directions.", "By Löwdin's projections in the DFT code, Ir's d orbitals hold 7.93 electrons, and dxy + dx²−y² − (dxz + dyz)/2 − dz² is +0.09, with z along the axis of Vzz. These counts move charge from anions to cations, so they compare only between sites with like neighbours, and to about 0.03 electron. A positive imbalance makes Vzz more positive, but uneven p orbitals, which aren't counted, often outweigh it.", "The gradient at Ir is less sure than the known error says."]}, "run_times": {"this_property": ["r²SCAN single point with electric field gradients (4 atoms, 16,000 k-points): 39 s on 4 vCPUs (Intel Xeon).", "r²SCAN single point with electric field gradients on a coarser k-mesh as a check (4 atoms, 6,912 k-points): 27 s on 4 vCPUs (Intel Xeon).", "r²SCAN single point (4 atoms, 3,456 k-points): 7 s on 4 vCPUs (AMD EPYC).", "Together these used 4.9 vCPU-minutes."]}}